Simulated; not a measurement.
{"reaction": "GeCpMe3 → GeMe3 + Cp", "what": "Loss of Cp from (cyclopentadienyl)trimethylgermane as a radical, in the gas", "ligands": {"Cp": "cyclopentadienyl", "Me": "methyl"}, "about": "Each species is calculated as one uncharged molecule in vacuum, in its lowest form found, whatever its form in a real solid, liquid or vapour. Molecules are chosen to fill series, and some have never been made.", "series": ["Loss of Cp from MCpMe3 as a radical, in the gas", "Loss of X from GeMe3X as a radical, in the gas"], "method": {"program": "The DFT code, in Gaussian basis sets, with all electrons and scalar relativity (X2C).", "structures": "Shapes, conformers and spins were searched with the learned potential OrbMol-v2. The lowest few of each spin were then relaxed in PBE0-D3(BJ), which also gave the harmonic vibrations. That used x2c-TZVPPall on C and H, and the energies' basis on other atoms.", "energies": "Single points on those structures, each with a search for lower electronic states, in x2c-TZVPPall (quadruple zeta from K on) with added diffuse functions, and with no counterpoise correction. Open shells are unrestricted, and so is a singlet where that lowers it. Each species has the spin that is lowest in ωB97M-V, which is the main method. ωB97M(2) is a double hybrid.", "CCSD(T)": "On restricted Hartree–Fock orbitals, in x2c-TZVPPall, plus MP2's change on going to x2c-QZVPPall with added diffuse functions. Hf to Hg instead have cc-pwCVTZ-PP and cc-pwCVQZ-PP, with core potentials. The valence is correlated, with any shells just under it, and the rest is frozen. It isn't extrapolated to a complete basis.", "thermal_terms": "An ideal gas at 1 bar, of rigid rotors with PBE0-D3(BJ)'s unscaled harmonic vibrations. The entropy of modes under about 100 cm⁻¹ is damped by Grimme's formula. Only one conformer counts, so entropies and free energies of floppy molecules are rough. All the methods share these terms, and the spin–orbit shift.", "charges_and_bond_orders": "Intrinsic charges and spin populations come from the DFT code's own form of intrinsic atomic orbitals, and bond orders are Wiberg–Mayer indices in similar orbitals.", "spin_orbit_coupling": "Only degenerate radicals' first-order lowering is counted, from their PBE0 orbitals, or for a free atom from the DFT code's built-in PBE atom."}, "check_against_measurements": "This reaction counts as unchecked, as the check had too few cases like it. On 36 measured main-group bond enthalpies (nearly all to H, halogens or alkyls, and none of them to Ga or In), ωB97M-V is off by a mean of 10 kJ/mol (3.1%), and passes the marks that were set beforehand.", "check_of_the_search": "Of 139 random reactions that were searched again, with 2.5 times the effort and other random starts, 0 of 263 species and 2 of 32 saddles came out over 4 kJ/mol lower. The largest fall in a barrier was 41 kJ/mol (13%). The reaction enthalpies moved by a mean of 0.1 kJ/mol (0.04%). That leaves out 1 whose repeat hadn't ended.", "products_less_reactants": {"enthalpy_at_298_K_kJ_per_mol": {"ωB97M-V": 270.8, "PBE0-D3(BJ)": 266.1, "r²SCAN-D4": 252.7, "ωB97M(2)": 282.3, "CCSD(T)": 281.4}, "agreement": "The 5 values agree on its sign. They span 30 kJ/mol, or 11% of ωB97M-V's.", "its_parts_kJ_per_mol": {"ωB97M-V electronic energy": 284.6, "spin–orbit shift": 0.0, "PBE0-D3(BJ) zero-point energy": -16.9, "heating to 298 K": 3.1}, "PBE0-D3(BJ)_entropy_at_298_K_J_per_mol_K": 188, "ωB97M-V_Gibbs_energy_at_1_bar_kJ_per_mol": {"298 K": 215, "500 K": 176, "700 K": 137}, "D3(BJ)_dispersion's_part_of_PBE0's_value_kJ_per_mol": 19.2}, "the_broken_bond_in_PBE0-D3(BJ)": {"ligand": "Cp", "binds": "by 1 of its 5 possible donor atoms", "distances_Å": {"Ge–C": [2.011, 2.81, 2.811, 3.608, 3.609]}, "sum_of_those_bonds'_orders": 0.87, "relaxed_force_constant_N_per_m": 188, "ligand's_intrinsic_charge_e": -0.32, "ligand's_Bader_charge_e": -0.45, "electronic_energy_to_part_the_unrelaxed_fragments_kJ_per_mol": 331, "their_relaxation_afterwards_kJ_per_mol": {"the rest": -1, "the ligand": -50}}, "ceilings_on_the_rate": {"method": "A rough ceiling, as no path was searched: the equilibrium constant, times the rate at which the two products would rejoin if every collision of hard spheres 5 Å across did so, and at most kT/h. A barrier to rejoining, a change of spin or the need to line up makes the real rate lower, perhaps by powers of ten. It's the forward rate alone, in the high-pressure limit, so a small molecule at a reactor's pressure can be far slower, and a surface far faster. The rates aren't checked against measurements, and an error of 10 kJ/mol changes one 8-fold at 300 °C. The methods share their entropies, whose error can be tenfold too, and isn't in the spread.", "200 °C": {"log10_of_the_rate_per_s": {"PBE0-D3(BJ)": -9.7, "r²SCAN-D4": -8.2, "ωB97M(2)": -11.5, "CCSD(T)": -11.4}, "spread_across_methods_in_powers_of_ten": 3.3, "in_ωB97M-V": {"set_by": "the products' parting", "ΔH_kJ_per_mol": 270, "log10_of_the_prefactor_of_exp(−ΔH/RT)_per_s": 19.6}}, "300 °C": {"log10_of_the_rate_per_s": {"PBE0-D3(BJ)": -4.6, "r²SCAN-D4": -3.3, "ωB97M(2)": -6.0, "CCSD(T)": -6.0}, "spread_across_methods_in_powers_of_ten": 2.7, "in_ωB97M-V": {"set_by": "the products' parting", "ΔH_kJ_per_mol": 269, "log10_of_the_prefactor_of_exp(−ΔH/RT)_per_s": 19.6}}, "400 °C": {"log10_of_the_rate_per_s": {"PBE0-D3(BJ)": -1.0, "r²SCAN-D4": 0.1, "ωB97M(2)": -2.2, "CCSD(T)": -2.2}, "spread_across_methods_in_powers_of_ten": 2.3, "in_ωB97M-V": {"set_by": "the products' parting", "ΔH_kJ_per_mol": 269, "log10_of_the_prefactor_of_exp(−ΔH/RT)_per_s": 19.5}}}, "species": [{"species": "GeCpMe3", "name": "(cyclopentadienyl)trimethylgermane", "formula": "C8H14Ge", "spin": "singlet", "starts_relaxed": {"by the learned potential": 32, "by DFT, until clearly higher": 1}, "in_PBE0-D3(BJ)": {"bonds_to_the_centre": [{"ligand": "Cp", "count": 1, "binds": "by 1 of its 5 possible donor atoms", "distances_Å": {"Ge–C": [2.011, 2.81, 2.811, 3.608, 3.609]}, "sum_of_those_bonds'_orders": 0.87, "relaxed_force_constant_N_per_m": 188, "ligand's_intrinsic_charge_e": -0.32}, {"ligand": "Me", "count": 3, "distances_Å": {"Ge–C": 1.951}, "bond_order": 0.91, "relaxed_force_constant_N_per_m": 256, "ligand's_intrinsic_charge_e": -0.25}], "angles_degrees": {"C–Ge–C": [110, 111], "C–Ge–Cp": [108, 110]}, "centre's_charge_e": {"intrinsic": 1.04, "Bader": 1.6}, "dipole_moment_D": 1.36, "highest_filled_level_eV": -6.15, "orbital_gap_eV": 5.8, "zero_point_energy_kJ_per_mol": 507.4, "entropy_at_298_K_J_per_mol_K": 452, "strongest_harmonic_infrared_bands_[cm⁻¹,km/mol]": [[679, 46], [742, 70], [836, 148], [960, 96], [1258, 40]], "atoms_Å": "Ge 0.000 0.000 0.000; C 1.342 -2.358 -0.735; C 1.410 -2.602 -2.066; C 0.091 -2.461 -2.637; C -0.782 -2.132 -1.655; C -0.038 -1.972 -0.394; H 2.159 -2.393 -0.029; H 2.303 -2.852 -2.621; H -0.149 -2.590 -3.684; H -1.844 -1.966 -1.764; H -0.474 -2.413 0.504; C 1.116 0.267 1.578; H 2.148 -0.013 1.367; H 1.096 1.316 1.875; H 0.754 -0.334 2.413; C -1.828 0.562 0.385; H -1.847 1.623 0.640; H -2.237 -0.001 1.225; H -2.467 0.405 -0.485; C 0.715 0.960 -1.529; H 0.798 2.021 -1.290; H 0.060 0.842 -2.391; H 1.701 0.577 -1.788"}}, {"species": "GeMe3", "name": "trimethylgermanium", "formula": "C3H9Ge", "spin": "doublet", "⟨S²⟩_in_ωB97M-V": 0.751, "starts_relaxed": {"by the learned potential": 16, "by DFT, until clearly higher": 1}, "in_PBE0-D3(BJ)": {"bonds_to_the_centre": [{"ligand": "Me", "count": 3, "distances_Å": {"Ge–C": 1.962}, "bond_order": 0.94, "relaxed_force_constant_N_per_m": 238, "ligand's_intrinsic_charge_e": -0.24}], "angles_degrees": {"C–Ge–C": [110]}, "centre's_charge_e": {"intrinsic": 0.71, "Bader": 1.12}, "centre's_intrinsic_spin_population": 0.85, "dipole_moment_D": 0.63, "highest_filled_level_eV": -5.24, "orbital_gap_eV": 3.33, "zero_point_energy_kJ_per_mol": 285.1, "entropy_at_298_K_J_per_mol_K": 354, "strongest_harmonic_infrared_bands_[cm⁻¹,km/mol]": [[592, 64], [840, 120], [3043, 33], [3132, 24], [3158, 20]], "atoms_Å": "Ge 0.000 0.000 0.000; C 1.305 0.403 -1.408; H 0.815 0.469 -2.379; H 1.784 1.363 -1.193; H 2.074 -0.368 -1.454; C -1.364 1.409 0.058; H -0.885 2.368 0.274; H -2.096 1.201 0.838; H -1.881 1.484 -0.898; C 0.912 -0.106 1.733; H 1.391 0.853 1.950; H 1.676 -0.882 1.718; H 0.201 -0.328 2.529"}}, {"species": "Cp", "name": "cyclopentadienyl radical", "formula": "C5H5", "smiles": "[CH]1C=CC=C1", "spin": "doublet", "⟨S²⟩_in_ωB97M-V": 0.767}], "run_times": ["search over shapes, conformers and spins, with the learned potential OrbMol-v2, 3 runs (10 to 23 atoms): 20 to 158 s each on 4 vCPUs (AMD EPYC).", "PBE0-D3(BJ) relaxations and vibrations, in the DFT code (23 atoms): 198 s on 8 vCPUs (AMD EPYC).", "single points in four functionals, with PBE0's charges and bond orders, in the DFT code (23 atoms): 174 s on 8 vCPUs (AMD EPYC).", "PBE0-D3(BJ) relaxations and vibrations, in the DFT code, 2 runs (10 to 13 atoms): 28 to 67 s each on 4 vCPUs (AMD EPYC).", "single points in four functionals, with PBE0's charges and bond orders, in the DFT code, 2 runs (10 to 13 atoms): 54 to 63 s each on 4 vCPUs (AMD EPYC).", "CCSD(T) in a triple-zeta basis, and MP2 in a quadruple-zeta one, in the DFT code (23 atoms): 574 s on 32 vCPUs (AMD EPYC).", "CCSD(T) in a triple-zeta basis, and MP2 in a quadruple-zeta one, in the DFT code (13 atoms): 96 s on 16 vCPUs (AMD EPYC).", "CCSD(T) in a triple-zeta basis, and MP2 in a quadruple-zeta one, in the DFT code (10 atoms): 66 s on 8 vCPUs (AMD EPYC).", "PBE0-D3(BJ) single points of the two unrelaxed fragments, in the DFT code (13 atoms): 11 s on 8 vCPUs (AMD EPYC)."]}